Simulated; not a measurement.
{"formula": "Sm2SnS5", "space_group": "Pbam", "property": "electronic permittivity and Born charges", "method": {"name": "HSE06 perturbation theory, with the ions held, on the structure from r²SCAN", "program": "our DFT code", "known_error": "In our tests of HSE06 on 19 crystals without moments, the electronic permittivity was typically 2% from the measured one, and at worst 35% too low, but no tested crystal had 4f in the core."}, "notes": ["The structure's stability wasn't tested in HSE06.", "The values leave out spin–orbit coupling.", "The remaining notes are on the crystal's structure and ground state.", "Sm is calculated as trivalent, with its 4f electrons held in the core, so their moment and levels are left out. Its PAW file is pslibrary's, regenerated with an added f projector that was set by agreement with VASP.", "Sm's empty 4f level may really lie below the conduction band, and narrow the gap.", "The ground state's values with spin–orbit coupling are our DFT code's without it, plus the changes that VASP finds in r²SCAN, since our DFT code can't add it with our PAW files that hold 4f electrons in the core."], "caution": "Some of these results are doubtful; see the notes after them.", "values": {"electronic_permittivity": null, "refractive_index": null, "principal_refractive_indices": null, "birefringence": null, "reflectance_below_the_gap": null, "electronic_polarisability_Å3_per_formula_unit": null, "electronic_permittivity_tensor": null, "born_charges_e": null}, "structure": {"cell": {"a": 7.835, "b": 11.414, "c": 3.867}, "sites": [["Sm", "4g", 0.0356, 0.327, 0], ["Sn", "2b", 0, 0, 0.5], ["S", "2d", 0, 0.5, 0.5], ["S", "4g", 0.1711, 0.0912, 0], ["S", "4h", 0.1709, 0.8057, 0.5]], "relaxed_in": "r²SCAN", "starting_structure": "a calculated one from the Materials Project"}, "ground_state": {"method": "r²SCAN", "program": "our DFT code", "energy_above_hull_meV_per_atom": 0, "magnetic_order_without_4f_moments": "none"}, "notes_on_the_results": {"notes": ["The numbers that follow are only as calculated, and are too unsure to count as results. The response to a field didn't converge with the k-points of our usual mesh, and no finer one was run.", "Electronic permittivity ε∞, with the ions held: 7.52 along a, 8.19 along b and 7.86 along c, with a mean of 7.86. Well below the gap and above the vibrations, the mean gives a refractive index of 2.803, and the birefringence is 0.120.", "Born charges in e, as means over directions: Sm +4.09, Sn +4.67 (principal values +3.69, +5.01 and +5.31), S1 −2.85 (principal values −3.66, −3.24 and −1.67), S2 −2.38 (principal values −2.66, −2.49 and −1.98), S3 −2.62.", "Where the gap without exact exchange is narrow or closed, as it is here, HSE06's electronic permittivity can be far off.", "The remaining notes are on the crystal's structure and ground state.", "The ground state's band edges weren't searched for again with spin–orbit coupling, so its gap with that may be too wide.", "In r²SCAN, a gap as narrow as this crystal's is often half the real one, or less."]}, "run_times": {"this_property": ["Our DFT code, HSE06 single point (16 atoms, 24 k-points): 1.8 min on 16 vCPUs (AMD EPYC).", "Our DFT code, HSE06 DFPT permittivity and Born charges with their ground state (16 atoms, 24 k-points): 16 min on 32 vCPUs (Intel Xeon).", "Together these used 9.0 vCPU-hours."]}}